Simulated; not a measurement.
{"formula": "Na3MnF6", "space_group": "P2_1/c", "property": "band gap and magnetic moments under pressure", "method": {"name": "r²SCAN+U (U = 1.7 eV on Mn), from cells of slightly less and more volume with the shape and atoms relaxed, at 0 K", "program": "dft", "known_error": "In our tests of r²SCAN on nine mostly stiff crystals without moments, the gap's dE/d ln V was on average 1.0 eV from the measured one and its dE/dP 7 meV per GPa, though a soft crystal's error per GPa can be many times that, and those tests say nothing of a magnet's slopes."}, "notes": ["The remaining notes are on the crystal's structure and ground state.", "In our tests on five chlorides and bromides, the gap in r²SCAN with a U was up to 1.5 eV too narrow. We have tested no fluoride, whose gap may be several eV too narrow.", "r²SCAN+U can choose the wrong magnetic order, or give one to a crystal that really has none."], "caution": "Some of these results are doubtful; see the notes after them.", "values": {"gap_slope_with_pressure_meV_per_GPa": -15.3, "gap_slope_with_log_volume_eV": 0.79, "least_direct_gap_slope_with_log_volume_eV": 0.78, "log_moment_slope_with_log_volume": 0.05, "hydrostatic_bulk_modulus_GPa": 51.8}, "structure": {"cell": {"a": 5.409, "b": 5.65, "c": 9.596, "beta": 122.46}, "sites": [["Na", "2a", 0, 0, 0], ["Na", "4e", 0.2669, 0.0608, 0.7528], ["Mn", "2d", 0.5, 0, 0.5], ["F", "4e", 0.1391, 0.0599, 0.2628], ["F", "4e", 0.2816, 0.6754, 0.0609], ["F", "4e", 0.4034, 0.2217, 0.0694]], "relaxed_in": "r²SCAN+U (U = 1.7 eV on Mn)", "starting_structure": "a measured one from the Crystallography Open Database"}, "ground_state": {"method": "r²SCAN+U", "program": "dft", "energy_above_hull_meV_per_atom": 0, "band_gap_eV": 1.75, "magnetic_order": "ferromagnetic", "kind_of_order_is_decided_in_this_method": false}, "notes_on_the_results": {"notes": ["With 2% less and more volume (steps of 0.02 in ln V), and the shape and atoms relaxed, in the same magnetic order, the pressure changes by +1.09 and −0.98 GPa, which is a bulk modulus of 51.8 GPa. Each 1% of volume changes a by 0.41%, b by 0.22% and c by 0.34%, and the angles too.", "The r²SCAN+U gap changes by −15 meV when squeezed and by +16 meV when stretched, so dE/d ln V is 0.79 eV and dE/dP is −15.3 meV per GPa.", "The least direct gap changes by −15 meV when squeezed and by +16 meV when stretched, so its dE/d ln V is 0.78 eV and its dE/dP is −15.0 meV per GPa.", "The integral of the spin density's size, which is 0.42 μB per atom, changes by −0.10% when squeezed and by +0.09% when stretched, so d ln m/d ln V is 0.05. The net moment doesn't change.", "A slope of under 1 eV in the volume is within the method's error, so even its sign is unsure.", "The remaining notes are on the crystal's structure and ground state.", "The magnetic order is undecided, since the lowest states are too close to rank with confidence."]}, "run_times": {"this_property": ["r²SCAN+U relaxation in a fixed cell, 9 runs (20 atoms, 168 k-points, spin-polarised): from 21 s (1 step) to 73 s (6 steps) on 16 vCPUs (AMD EPYC), summing to 6.6 min.", "r²SCAN+U single point with band energies, 3 runs (20 atoms, 168 k-points, bands at 48 k-points, spin-polarised): 22 to 26 s each on 16 vCPUs (AMD EPYC), summing to 71 s.", "Together these used 2.1 vCPU-hours."]}}